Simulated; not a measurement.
{"formula": "CaYIrPd", "space_group": "F-43m", "property": "plasma frequency and Fermi velocity", "method": {"name": "r²SCAN", "program": "The DFT code and BoltzTraP2 26.3.1", "known_error": "In our tests on 28 metals, its plasma frequencies missed the measured ones by 13% in the median and were mostly too high, most of all in the magnets Fe and FeSn, at 1.7 and 2.6 times the measured."}, "notes": ["BoltzTraP2 interpolated the bands from 1440 irreducible k-points. The sums over the Fermi surface are at 300 K, without spin–orbit coupling. The plasma frequency is Drude's, unscreened. All electrons are taken to have one mean free path λ, which isn't calculated. Correlations that make electrons heavier are left out."], "values": {"plasma_frequency_eV": 1.93, "rms_fermi_velocity_1e5_m_per_s": 4.66, "resistivity_times_mean_free_path_1e-16_ohm_m2": 64.7}, "structure": {"cell": {"a": 6.873}, "sites": [["Ca", "4a", 0, 0, 0], ["Y", "4b", 0.5, 0.5, 0.5], ["Ir", "4c", 0.25, 0.25, 0.25], ["Pd", "4d", 0.75, 0.75, 0.75]], "relaxed_in": "r²SCAN", "starting_structure": "a calculated one from the Alexandria database"}, "ground_state": {"method": "r²SCAN", "program": "dft", "energy_above_hull_meV_per_atom": 77, "magnetic_order": "none"}, "notes_on_the_results": {"notes": ["On their own k-mesh, these sums have 0.13 states per eV and atom at the Fermi level."]}, "run_times": {"this_property": ["r²SCAN single point with band energies, 8 runs (4 atoms, 8×8×8 k-mesh): from 9 s (bands at 45 k-points) to 27 s (bands at 560 k-points) on 4 vCPUs (AMD EPYC), summing to 2.5 min.", "r²SCAN single point with band energies (4 atoms, 8×8×8 k-mesh, bands at 1,440 k-points): 16 s on 16 vCPUs (AMD EPYC).", "BoltzTraP2, band interpolation and Boltzmann transport, 5 runs (4 atoms, 3 bands): from 8 s (220 irreducible k-points) to 35 s (1,440 irreducible k-points) on 4 vCPUs (Intel Xeon), summing to 73 s.", "Together these used 19 vCPU-minutes."]}}